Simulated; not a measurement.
{"formula": "Na4CdTeO6", "space_group": "C2", "property": "spin–orbit splittings at the band edges", "method": {"name": "r²SCAN with spin–orbit coupling", "program": "dft", "known_error": "In our tests on 11 semiconductors with no atom heavier than tellurium, r²SCAN's split-off energies were typically 5% under the measured ones (in Carrier and Wei, arXiv:cond-mat/0403409), while its gaps are usually too narrow, and its spin splittings have had only one test against measurement (Sakano et al., arXiv:1205.3005)."}, "notes": ["The bands, and so the gap, were made self-consistent with spin–orbit coupling, with no atom moved.", "Coordinates of k are in the reciprocal axes of the conventional cell.", "The remaining notes are on the crystal's structure and ground state.", "The gap in r²SCAN is typically 20 to 30% too narrow, by our tests."], "structure": {"cell": {"a": 5.687, "b": 9.76, "c": 5.693, "beta": 110.36}, "sites": [["Na", "2a", 0, 0, 0], ["Na", "2a", 0, 0.3248, 0], ["Na", "2a", 0, 0.664, 0], ["Na", "2b", 0, 0.1632, 0.5], ["Cd", "2b", 0, 0.8305, 0.5], ["Te", "2b", 0, 0.496, 0.5], ["O", "4c", 0.2079, 0.6402, 0.715], ["O", "4c", 0.2105, 0.4934, 0.294], ["O", "4c", 0.2177, 0.3562, 0.7159]], "relaxed_in": "r²SCAN", "starting_structure": "a guess, made by putting other elements into another crystal's structure, and relaxing or resizing it with learned potentials"}, "values": {"r²SCAN_gap_without_the_coupling_eV": 2.59, "r²SCAN_gap_with_the_coupling_eV": 2.58, "valence_top_at": "near k = (0.56, 0.02, −0.56)", "conduction_bottom_at": "Γ", "valence_spin_splitting_meV": 12, "conduction_spin_splitting_meV": 0, "conduction_spin_splitting_coefficient_α_eV_Å": "under 0.05"}, "ground_state": {"method": "r²SCAN", "program": "dft", "energy_above_hull_meV_per_atom": 0, "magnetic_order": "none"}, "notes_on_the_results": {"notes": ["Without the coupling, neither edge is a threefold level that lies clear of the other bands, so no split-off energy is given.", "Spins at the valence edge: the band's two branches lie 12 meV apart, with their spins along [2 0 3]. The edge is a valley away from the k-points at which time reversal makes them meet, so it has no linear coefficient. Of such points the band comes nearest to the edge at the zone-boundary point k = (0, 0, 0.5), 17 meV lower, near which its branches part by 2αk, with α of 0.07 eV Å roughly along [1 0 3] and next to nothing across it.", "Spins at the conduction edge: the band's two branches lie within 1 meV of each other. Near Γ they have no splitting that is linear in k, or one with a coefficient under 0.05 eV Å."]}, "run_times": {"this_property": ["r²SCAN+SOC single point with band energies (12 atoms, 4×4×4 k-mesh, with a search for the band edges over many further k-points): 33 s on 16 vCPUs (Intel Xeon)."]}}